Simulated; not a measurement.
{"formula": "MgRh2Cu", "space_group": "P4/mmm", "property": "electric field gradients and quadrupole couplings", "method": {"name": "r²SCAN", "program": "dft", "known_error": "In our tests on 74 crystals, none a known magnet or with a U, 83 quadrupole couplings lay typically 10% from the measured ones, but small ones can be far off, and in four salts with nearly degenerate d orbitals Fe's Mössbauer splittings were mostly 1.6 to 3 times too large."}, "notes": ["The gradients are for atoms at rest. Vzz is the tensor's principal value of largest size. A coupling is the size of eQVzz/h, for the isotope's tabulated quadrupole moment Q (Stone, IAEA, INDC(NDS)-0833, 2021).", "The gradients are those of the magnetic state, whose order, uneven filling of the orbitals or slight distortion can give a site a gradient or an asymmetry that the structure's symmetry forbids. Where it makes a site's atoms differ, the largest is given. An NQR line leaves out the hyperfine field of that order, which would split it."], "caution": "Some of these results are doubtful; see the notes after them.", "values": {"sites": {"Mg": {"Vzz_1e21_V_per_m2": -0.24, "asymmetry": 0.0, "isotope": "25Mg", "quadrupole_coupling_size_MHz": 1.18, "highest_NQR_line_MHz": 0.353}, "Rh": {"Vzz_1e21_V_per_m2": 1.63, "asymmetry": 0.88}, "Cu": {"Vzz_1e21_V_per_m2": 0.02}}}, "structure": {"cell": {"a": 4.211, "c": 3.062}, "sites": [["Mg", "1a", 0, 0, 0], ["Rh", "2e", 0, 0.5, 0.5], ["Cu", "1c", 0.5, 0.5, 0]], "relaxed_in": "r²SCAN", "starting_structure": "a calculated one from the Alexandria database"}, "ground_state": {"method": "r²SCAN", "program": "dft", "energy_above_hull_meV_per_atom": 80, "magnetic_order": "ferromagnetic"}, "notes_on_the_results": {"notes": ["By Löwdin's projections, Cu's d orbitals hold 9.65 electrons, and dxy + dx²−y² − (dxz + dyz)/2 − dz² is −0.01, with z along the axis of Vzz. These counts move charge from anions to cations, so they compare only between sites with like neighbours, and to about 0.03 electron. A positive imbalance makes Vzz more positive, but uneven p orbitals, which aren't counted, often outweigh it.", "At Mg and Rh, a coarser mesh of k-points may change the gradient by up to a quarter, or by 0.04 × 10²¹ V/m² where it is small.", "At Cu the asymmetry comes out as 0.00, with Vzz along c, and 63Cu's coupling and highest NQR line as 0.103 and 0.051 MHz. Only Vzz is given as a value, and it shows only that the gradient is near zero, since in a metal so small a one may be mostly the k-mesh's noise.", "Where the asymmetry is near 1, Vzz's sign and axis say little.", "The remaining notes are on the crystal's structure and ground state.", "DFT often gives a metal weak moments that the real one lacks, so this one's may not be real.", "The ground state leaves out spin–orbit coupling, which is strong on Rh, and can change or remove the moments, and with them the order and any gap."]}, "run_times": {"this_property": ["r²SCAN single point with electric field gradients, 2 runs (4 atoms, spin-polarised): 37 s (7,056 k-points) and 76 s (18,050 k-points) on 16 vCPUs (Intel Xeon).", "r²SCAN single point (4 atoms, 3,630 k-points, spin-polarised): 54 s on 4 vCPUs (Intel Xeon).", "Together these used 34 vCPU-minutes."]}}